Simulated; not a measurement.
{"formula": "NiTeSe", "space_group": "P3m1", "property": "electric field gradients and quadrupole couplings", "method": {"name": "r²SCAN+rVV10", "program": "our DFT code", "known_error": "In our tests on 74 crystals, 83 quadrupole couplings of various elements lay typically 10% from the measured ones, and within 25% four times in five, though small ones can be far off."}, "notes": ["The gradients are for atoms at rest. Vzz is the tensor's principal value of largest size. A coupling is the size of eQVzz/h, for the isotope's tabulated quadrupole moment Q (Stone, IAEA, INDC(NDS)-0833, 2021).", "Spin–orbit coupling is left out, which can move the gradients at and beside Te. In our tests it moved some heavy elements' by next to nothing, and Bi's in Bi₂Se₃ by over half.", "The gradient at Ni is less sure than the known error says. In our repeats of gradients over 0.3 × 10²¹ V/m² that passed our other checks, our DFT code's and VASP's sizes differed by over a quarter at 17 of 48 sites of Ni and 12 of 44 of Ir, against 4% of all others."], "caution": "Some of these results are doubtful; see the notes after them.", "values": {"sites": {"Ni": {"Vzz_1e21_V_per_m2": 1.21, "asymmetry": 0.0, "Vzz_axis": "along c", "isotope": "61Ni", "quadrupole_coupling_size_MHz": 4.75, "highest_NQR_line_MHz": 2.38}, "Te": {"Vzz_1e21_V_per_m2": 5.66, "asymmetry": 0.0}, "Se": {"Vzz_1e21_V_per_m2": 8.74, "asymmetry": 0.0}}}, "structure": {"cell": {"a": 3.704, "c": 5.085}, "sites": [["Ni", "1a", 0, 0, 0], ["Te", "1b", "1/3", "2/3", 0.2672], ["Se", "1c", "2/3", "1/3", 0.772]], "relaxed_in": "r²SCAN+rVV10", "starting_structure": "a calculated one from the Materials Project"}, "ground_state": {"method": "r²SCAN+rVV10", "program": "our DFT code", "energy_above_hull_meV_per_atom": 7, "magnetic_order": "none"}, "notes_on_the_results": {"notes": ["By Löwdin's projections, Ni's d orbitals hold 8.78 electrons, and dxy + dx²−y² − (dxz + dyz)/2 − dz² is −0.02, with z along the axis of Vzz. These counts move charge from anions to cations, so they compare only between sites with like neighbours, and to about 0.03 electron. A positive imbalance makes Vzz more positive, but uneven p orbitals, which aren't counted, often outweigh it.", "At Te and Se, a coarser mesh of k-points may change the gradient by up to a quarter, or by 0.04 × 10²¹ V/m² where it is small."]}, "run_times": {"this_property": ["Our DFT code, r²SCAN+rVV10 single point with electric field gradients, 2 runs (3 atoms): 13 s (7,744 k-points) and 24 s (18,000 k-points) on 16 vCPUs (AMD EPYC).", "Our DFT code, r²SCAN+rVV10 single point (3 atoms, 3,888 k-points): 30 s on 4 vCPUs (AMD EPYC).", "Together these used 12 vCPU-minutes."]}}